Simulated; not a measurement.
{"formula": "MgSe", "space_group": "Pm-3n", "property": "band gap under pressure", "method": {"name": "r²SCAN+rVV10, from cells of slightly less and more volume with the shape and atoms relaxed, at 0 K", "program": "dft", "known_error": "In our tests of r²SCAN on nine mostly stiff crystals without moments, the gap's dE/d ln V was on average 1.0 eV from the measured one and its dE/dP 7 meV per GPa, though a soft crystal's error per GPa can be many times that."}, "notes": ["The remaining notes are on the crystal's structure and ground state.", "The gap in r²SCAN+rVV10 is typically 20 to 30% too narrow, by our tests."], "values": {"gap_slope_with_pressure_meV_per_GPa": 44.8, "gap_slope_with_log_volume_eV": -1.8, "least_direct_gap_slope_with_log_volume_eV": -1.8, "hydrostatic_bulk_modulus_GPa": 40.1}, "measured": ["Measured on MgSe (Fm-3m): bulk modulus 62.8 GPa (powder, energy-dispersive X-ray diffraction under pressure)."], "structure": {"cell": {"a": 7.28}, "sites": [["Mg", "6c", 0.25, 0, 0.5], ["Se", "6d", 0.25, 0.5, 0]], "relaxed_in": "r²SCAN+rVV10", "starting_structure": "a calculated one from the Alexandria database"}, "ground_state": {"method": "r²SCAN+rVV10", "program": "dft", "energy_above_hull_meV_per_atom": 147, "band_gap_eV": 2.87, "magnetic_order": "none"}, "notes_on_the_results": {"notes": ["With 2% less and more volume (steps of 0.02 in ln V), and the shape and atoms relaxed, the pressure changes by +0.83 and −0.77 GPa, which is a bulk modulus of 40.1 GPa.", "The r²SCAN+rVV10 gap changes by +35 meV when squeezed and by −37 meV when stretched, so dE/d ln V is −1.80 eV and dE/dP is 44.8 meV per GPa.", "The gap stays direct, so the least direct gap has nearly the same slope.", "The remaining notes are on the crystal's structure and ground state.", "The crystal lies 147 meV per atom above another structure of this formula, a measured one (COD 9008673) in space group Fm-3m."]}, "run_times": {"this_property": ["r²SCAN+rVV10 relaxation in a fixed cell, 3 runs (12 atoms, 5×5×5 k-mesh, 1 step): 6 to 7 s each on 16 vCPUs (Intel Xeon), summing to 19 s.", "r²SCAN+rVV10 single point with band energies, 3 runs (12 atoms, 32 k-points, bands at 16 k-points): 17 to 22 s each on 4 vCPUs (Intel Xeon), summing to 61 s.", "Together these used 9.1 vCPU-minutes."]}}